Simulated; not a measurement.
{"material": "amorphous As₄₄Se₅₆", "family": "infrared chalcogenide glasses", "design": {"base": "As", "second": "Se", "second_percent": 56, "third": null, "third_percent": 0, "fourth": null, "fourth_percent": 0}, "nominal_atomic_percent": {"As": 44.0, "Se": 56.0}, "method": "One cell of this glass, which learned potentials quenched from the melt and DFT then relaxed. One cell's values scatter about the glass's. The melts were cooled under a load, which was chosen to bring six trial glasses near their measured densities. So fast a quench leaves more disorder than a real glass has, and the composition may really crystallise or unmix. VASP then calculated the cells in r²SCAN+rVV10 at one k-point, without spin. A cell counts as relaxed if no force is over 0.15 eV/Å. A learned potential proposes how the ions follow a strain or a field, and directions in which it slides are pinned. That can leave one cell's modulus a fifth too high. The moduli are Voigt's averages, an upper bound. Neighbours are counted within 0.4 Å of the sum of their covalent radii but not across four-membered rings, and their means are over the atoms. The mean bond length averages each kind of bond's median. The formation energy is from the elements' crystals and molecules, whose runs had their own cutoff and k-meshes, with no correction. The electrons' responses are plain r²SCAN's. The spectrum is of independent electrons on a finer mesh, with the empty bands raised by HSE06's shift. Tauc's line is fitted where α is 100,000 to 400,000 per cm. The index is at 1550 nm, from that spectrum alone. The index leaves out the defects' absorption, below the Tauc gap or under 0.25 eV in r²SCAN. A nearly gapless cell's index can be a fifth from the others'.", "check_against_measurements": {"summary": "Against measurements on chalcogenide films and glasses, this method's mean error, and its root-mean-square error in a change, were: density 3% low and 4% (32 cases, and 1 with no value); Young's modulus 14% low and 20% (32 cases); index 7% high and 11% (18 cases); dielectric constant κ 4% high and 24% (8 cases, and 2 with no value); Tauc gap 22% low and 29% (27 cases). Over amorphous materials of all sorts, they were 1% high and 2% for 50 bond lengths, and 1% high and 13% for 53 coordination numbers. Between like materials the Tauc gap did no better than predicting no change. There were too few cases to judge dielectric constant κ. No formation energy or thermal conductivity was compared.", "properties": {"density": {"bar": "met", "least_change_taken_as_resolved": "10%"}, "Young's modulus": {"bar": "missed, with an error in a change of 20%, against a bar of 13% and 44% for predicting no change", "least_change_taken_as_resolved": "22%"}, "refractive index": {"bar": "missed, with an error in a change of 11%, against a bar of 3.5% and 22% for predicting no change", "least_change_taken_as_resolved": "13%"}, "mean bond length": {"bar": "missed, with an error in a change of 2.7% among films, against a bar of 2% and 22% for predicting no change", "least_change_taken_as_resolved": "4%"}, "mean coordination number": {"bar": "missed, with an error in a change of 13% (15% among films), against a bar of 10% and 69% for predicting no change", "least_change_taken_as_resolved": "17%"}}, "failed": {"Tauc gap, between like materials": "an error in a change of 29%, against a bar of 9% and 24% for predicting no change"}}, "atoms_in_the_cell": {"As": 44, "Se": 56}, "density_g_per_cm3": 4.468, "youngs_modulus_gpa": 17.014, "mean_coordination": 2.44, "mean_bond_length_angstrom": 2.435, "formation_energy_ev_per_atom": -0.037, "bulk_modulus_gpa": 13.363, "shear_modulus_gpa": 6.606, "failures": [], "structure_from_the_learned_potential": {"cubic_cell_side_angstrom": 14.189, "positions_angstrom": {"As": [[13.083, 13.176, 13.948], [13.867, 9.54, 1.508], [3.316, 8.304, 5.886], [4.022, 10.889, 3.821], [7.834, 10.754, 11.194], [7.793, 2.724, 9.386], [12.374, 11.791, 3.892], [6.939, 10.193, 0.393], [1.065, 12.873, 3.001], [1.48, 13.812, 6.998], [9.594, 8.243, 9.814], [14.164, 2.78, 9.616], [5.781, 13.364, 12.689], [12.868, 9.859, 8.507], [6.162, 13.98, 9.312], [9.021, 6.115, 13.956], [2.736, 7.853, 2.953], [10.536, 4.671, 4.346], [2.486, 6.026, 8.714], [2.19, 8.427, 8.048], [0.029, 6.467, 0.987], [12.382, 0.03, 8.603], [9.621, 7.352, 6.108], [14.02, 12.149, 11.063], [5.746, 8.061, 14.008], [9.385, 11.967, 5.851], [4.184, 2.917, 8.646], [10.87, 3.837, 10.269], [12.789, 3.302, 2.088], [3.129, 5.136, 11.537], [12.301, 0.892, 2.397], [6.727, 1.559, 6.141], [8.378, 7.854, 2.635], [6.041, 12.279, 4.499], [10.991, 2.796, 13.744], [3.966, 3.402, 0.67], [4.888, 1.022, 2.723], [13.772, 6.196, 11.032], [11.181, 0.997, 4.661], [4.301, 6.007, 5.719], [6.977, 6.396, 1.181], [1.295, 1.117, 0.615], [4.83, 8.205, 10.409], [4.371, 10.92, 8.269]], "Se": [[6.574, 13.56, 2.52], [9.795, 10.666, 9.756], [2.309, 7.274, 0.668], [10.559, 5.182, 6.682], [9.714, 13.415, 3.959], [10.571, 1.812, 11.559], [2.311, 1.983, 9.856], [0.468, 10.898, 4.26], [4.93, 8.96, 2.681], [11.691, 7.729, 8.768], [8.119, 7.823, 7.923], [13.137, 8.149, 13.807], [13.65, 7.656, 3.046], [7.953, 13.165, 11.601], [3.01, 1.841, 13.3], [11.637, 5.434, 11.925], [5.498, 2.685, 4.488], [0.017, 9.815, 10.512], [8.627, 4.755, 10.341], [4.873, 4.911, 13.271], [2.315, 4.958, 6.571], [10.358, 6.918, 1.624], [11.775, 10.673, 1.816], [1.502, 0.402, 4.69], [8.944, 10.102, 13.229], [2.858, 7.545, 11.617], [10.226, 14.126, 7.791], [11.211, 10.391, 5.484], [13.824, 5.045, 8.876], [2.854, 11.84, 6.567], [7.098, 3.65, 7.257], [0.986, 3.155, 1.932], [0.051, 8.511, 7.001], [7.846, 10.752, 4.247], [5.667, 2.716, 10.563], [0.905, 4.714, 12.458], [10.487, 0.749, 0.785], [4.328, 13.349, 10.723], [7.839, 6.549, 4.641], [13.569, 12.637, 7.123], [4.674, 0.766, 7.475], [3.609, 5.673, 3.423], [11.823, 12.372, 12.06], [5.294, 9.436, 6.596], [0.884, 11.872, 13.222], [4.952, 6.351, 8.86], [3.153, 12.213, 2.0], [13.324, 2.051, 7.512], [9.395, 2.524, 4.228], [13.8, 1.176, 13.094], [5.227, 11.059, 13.093], [6.57, 11.954, 8.093], [6.675, 7.497, 11.806], [6.044, 2.262, 1.032], [12.87, 4.007, 4.381], [8.873, 3.753, 0.234]]}}, "structure_relaxed_by_dft": {"cubic_cell_side_angstrom": 14.208, "positions_angstrom": {"As": [[13.049, 13.164, 13.896], [13.885, 9.567, 1.549], [3.253, 8.358, 5.937], [3.992, 10.828, 3.746], [7.855, 10.792, 11.203], [7.842, 2.739, 9.424], [12.403, 11.832, 3.912], [7.011, 10.184, 0.409], [1.062, 12.803, 2.926], [1.473, 13.832, 6.9], [9.539, 8.214, 9.793], [0.05, 2.779, 9.594], [5.845, 13.394, 12.74], [12.805, 9.827, 8.454], [6.212, 14.009, 9.38], [9.029, 6.135, 13.982], [2.709, 7.806, 2.968], [10.617, 4.662, 4.279], [2.38, 6.163, 8.851], [2.092, 8.555, 8.083], [14.144, 6.417, 1.045], [12.451, 0.124, 8.539], [9.548, 7.329, 6.09], [14.092, 12.091, 11.035], [5.748, 8.066, 14.043], [9.4, 12.016, 5.776], [4.26, 2.94, 8.611], [10.898, 3.91, 10.293], [12.839, 3.283, 2.076], [3.091, 5.263, 11.587], [12.374, 0.853, 2.324], [6.733, 1.563, 6.174], [8.263, 7.826, 2.678], [5.953, 12.242, 4.585], [11.111, 2.788, 13.697], [4.012, 3.374, 0.691], [4.907, 1.104, 2.782], [13.795, 6.221, 11.098], [11.225, 1.037, 4.582], [4.241, 6.039, 5.873], [6.955, 6.331, 1.165], [1.276, 1.071, 0.646], [4.796, 8.282, 10.486], [4.33, 11.032, 8.238]], "Se": [[6.594, 13.639, 2.725], [9.754, 10.64, 9.684], [2.297, 7.063, 0.727], [10.645, 5.21, 6.608], [9.854, 13.382, 3.827], [10.67, 1.827, 11.519], [2.4, 2.192, 9.979], [0.479, 10.834, 4.2], [4.942, 8.869, 2.709], [11.635, 7.704, 8.716], [8.047, 7.661, 7.945], [13.129, 8.112, 13.873], [13.657, 7.659, 3.082], [8.003, 13.233, 11.584], [3.12, 1.678, 13.444], [11.644, 5.494, 11.977], [5.416, 2.724, 4.615], [14.099, 9.739, 10.484], [8.636, 4.758, 10.437], [4.881, 4.896, 13.293], [2.243, 5.024, 6.744], [10.294, 7.161, 1.566], [11.798, 10.743, 1.812], [1.46, 0.355, 4.591], [8.999, 10.142, 13.216], [2.859, 7.681, 11.795], [10.316, 0.095, 7.717], [11.181, 10.37, 5.417], [13.778, 5.047, 8.951], [2.905, 11.915, 6.45], [7.146, 3.653, 7.288], [1.029, 3.187, 1.852], [0.005, 8.514, 6.933], [7.82, 10.774, 4.296], [5.682, 2.752, 10.566], [0.889, 4.734, 12.53], [10.579, 0.71, 0.671], [4.351, 13.411, 10.776], [7.849, 6.375, 4.623], [13.577, 12.671, 7.072], [4.697, 0.739, 7.531], [3.55, 5.64, 3.563], [11.856, 12.413, 11.949], [5.267, 9.473, 6.644], [0.819, 11.767, 13.233], [4.847, 6.415, 8.931], [3.181, 12.189, 1.947], [13.544, 2.097, 7.437], [9.412, 2.528, 4.123], [13.907, 1.131, 13.058], [5.302, 11.079, 13.127], [6.582, 11.969, 8.153], [6.667, 7.532, 11.839], [6.144, 2.355, 1.153], [12.914, 3.877, 4.409], [9.027, 3.768, 0.281]]}}, "run_times": ["melt and quench on a learned NEP in LAMMPS, and an anneal on PET-MAD-S 1.6, 6 runs (100 atoms): 860 to 1,856 s each on 4 vCPUs (AMD EPYC).", "r²SCAN+rVV10 relaxation in VASP, 6 runs (100 atoms): 531 to 1,775 s each on 16 vCPUs (AMD EPYC, Intel Xeon).", "r²SCAN response to a field in VASP, with no result: 99 s on 16 vCPUs (AMD EPYC).", "r²SCAN+rVV10 elastic constants in VASP, 6 runs (100 atoms): 519 to 1,074 s each on 16 vCPUs (AMD EPYC, Intel Xeon).", "HSE06 levels in VASP, 4 runs (100 atoms): 173 to 224 s each on 16 vCPUs (AMD EPYC, Intel Xeon).", "r²SCAN optical spectrum in VASP, 4 runs (100 atoms): 386 to 587 s each on 16 vCPUs (AMD EPYC, Intel Xeon).", "r²SCAN response to a field in VASP, 3 runs (100 atoms): 964 to 2,015 s each on 16 vCPUs (AMD EPYC, Intel Xeon).", "r²SCAN+rVV10 force constants in VASP, 3 runs (100 atoms): 445 to 616 s each on 16 vCPUs (AMD EPYC)."]}